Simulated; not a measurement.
{"formula": "Sc2Ti2Sn2O", "space_group": "I4/mmm", "property": "plasma frequency and Fermi velocity", "method": {"name": "r²SCAN", "program": "The DFT code and BoltzTraP2 26.3.1", "known_error": "In our tests on 28 metals, its plasma frequencies missed the measured ones by 13% in the median and were mostly too high, most of all in the magnets Fe and FeSn, at 1.7 and 2.6 times the measured."}, "notes": ["BoltzTraP2 interpolated the bands from 1679 irreducible k-points. The sums over the Fermi surface are at 300 K, without spin–orbit coupling, averaged over magnetic domains. The plasma frequency is Drude's, unscreened. All electrons are taken to have one mean free path λ, which isn't calculated. Correlations that make electrons heavier are left out.", "These are the figures of the magnetic order that is given, and can change much with that order.", "The remaining notes are on the crystal's structure and ground state.", "r²SCAN can give a metal moments that are too large, or that the real one lacks, and can choose the wrong order."], "caution": "The crystal's structure or ground state is in some doubt; see the notes after the results.", "structure": {"cell": {"a": 4.196, "c": 14.811}, "sites": [["Sc", "4e", 0, 0, 0.1562], ["Ti", "4c", 0, 0.5, 0], ["Sn", "4e", 0, 0, 0.3586], ["O", "2a", 0, 0, 0]], "relaxed_in": "r²SCAN", "starting_structure": "a calculated one from the Alexandria database"}, "values": {"plasma_frequency_eV": 2.01, "rms_fermi_velocity_1e5_m_per_s": 2.3, "resistivity_times_mean_free_path_1e-16_ohm_m2": 31.1, "lowest_plasma_frequency_eV": 1.69, "highest_plasma_frequency_eV": 2.16, "resistivity_times_mean_free_path_along_best_axis_1e-16_ohm_m2": 27.9, "resistivity_times_mean_free_path_along_worst_axis_1e-16_ohm_m2": 40.1}, "ground_state": {"method": "r²SCAN", "program": "dft", "energy_above_hull_meV_per_atom": 83, "magnetic_order": "antiferromagnetic"}, "notes_on_the_results": {"notes": ["The plasma frequency is 2.16 eV in the ab plane and 1.69 along c, with a root mean square of 2.01. On their own k-mesh, these sums have 0.54 states per eV and atom at the Fermi level.", "The resistivity times λ is 27.9 × 10⁻¹⁶ Ω m² in the ab plane and 40.1 along c, with a harmonic mean of 31.1.", "The remaining notes are on the crystal's structure and ground state.", "In its magnetic order, a distortion strains the crystal by up to 0.5% and shifts atoms by up to 0.07 Å, which is averaged out in the structure that is given."]}, "run_times": {"this_property": ["r²SCAN single point with band energies, 8 runs (14 atoms, 392 k-points, spin-polarised): from 53 s (bands at 86 k-points) to 2.7 min (bands at 839 k-points) on 16 vCPUs (AMD EPYC), summing to 16 min.", "BoltzTraP2, band interpolation and Boltzmann transport, 4 runs (14 atoms, 14 bands): from 4 s (86 irreducible k-points) to 13 s (1,679 irreducible k-points) on 4 vCPUs, summing to 26 s.", "Together these used 4.3 vCPU-hours."]}}